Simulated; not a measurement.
{"formula": "Au4Sn", "space_group": "C2/m", "property": "optical response and colour of a metal", "method": {"name": "r²SCAN", "program": "dft", "known_error": "In our tests on 21 metals, its reflectance near 633 nm missed the measured one by 4 percentage points in the median, but by 19 to 28 in copper, TiN and AuAl₂, and in an earlier test by 38 in VN."}, "notes": ["The spectrum is that of independent particles, without local fields or spin–orbit coupling. The free electrons' damping isn't calculated, but taken as 0.1 eV. The transitions between bands are smeared by 0.1 eV, and their lifetimes, which would smooth peaks and dips, are left out.", "A reflectance is a flat surface's at normal incidence, and the colour is that of its mirror reflection in daylight. They and ε are means over polarisations. The film is free-standing and has that mean ε, and the sunlight is AM1.5G. The sphere is far smaller than the wavelength, and a value for a range is a mean over photon energy.", "r²SCAN puts the filled d bands of Au too high, so any transitions from them begin too low, in a true metal by some tenths of an eV.", "The lowest plasmon is taken as the first energy at which ε₁ rises through zero with an ε₂ under 2, or under 5 if that zero is sharp."], "structure": {"cell": {"a": 9.415, "b": 4.043, "c": 6.628, "beta": 132.2}, "sites": [["Au", "4i", 0.1949, 0, 0.7998], ["Au", "4i", 0.3932, 0, 0.5865], ["Sn", "2a", 0, 0, 0]], "relaxed_in": "r²SCAN", "starting_structure": "a calculated one from the Alexandria database"}, "values": {"unscreened_plasma_energy_of_free_electrons_eV": 6.55, "least_unscreened_plasma_energy_over_polarisations_eV": 6.33, "polarisation_of_plasmon_and_onset": "none, as they are those of the mean ε", "lowest_plasmon_eV": null, "interband_onset_eV": null, "reflectance_percent": {"450 nm": 65, "550 nm": 75, "633 nm": 77, "650 nm": 78}, "permittivity_at_633_nm": {"ε1": -21, "ε2": 19}, "interband_ε2": {"0.5 eV": 55, "0.75 eV": 63, "1 eV": 62, "1.25 eV": 47, "1.5 eV": 36, "2 eV": 17, "3 eV": 8.4, "5 eV": 5.1}, "plasmonic_quality_−ε1/ε2_at_633_nm": 1.1, "colour_CIELAB": {"L*": 89, "a*": -2, "b*": 8, "C*": 8}, "sunlight_absorbed_by_an_opaque_piece_percent": 25, "daylight_through_a_10_nm_film_percent": 24, "width_of_hyperbolic_range_eV": 0.0, "absorption_of_a_small_sphere_in_water_um2_per_um3": {"400 to 700 nm": 17, "700 to 1350 nm": 2.5}, "mean_interband_ε2_from_800_to_2500_nm": 54}, "ground_state": {"method": "r²SCAN", "program": "dft", "energy_above_hull_meV_per_atom": 57, "magnetic_order": "none"}, "notes_on_the_results": {"notes": ["The free electrons' plasma energy is 6.55 eV (6.9 at 54° from c, 6.4 at 12° from a and 6.3 along b). The mean ε₁ first rises through zero at 9.66 eV, but with an ε₂ of 2.5 that is too damped to count as a plasmon. With such a loss a zero counts only if its width is under a fifth of its energy, and this one's width is more than that energy. The mean ε has no plasmon up to 22 eV.", "Up to 8 eV, the mean ε₂ of the transitions between bands has a local peak of 66 at 0.8 eV. It is already over 1 at 0.3 eV, the lowest energy that is looked at, so no onset is given.", "The absorption of a small sphere of it in water has no strong, clear peak between 0.5 and 5 eV, but rises to 81 μm² per μm³ by 5 eV. The sphere's plasmon needs ε₁ near −3.5 and a small ε₂."]}, "run_times": {"this_property": ["r²SCAN single point with independent-particle optics (5 atoms, 672 k-points, 336-point k-mesh for the optics, 74 bands, k·p interpolation between the k-points): 85 s on 4 vCPUs (AMD EPYC)."]}}